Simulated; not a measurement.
{"formula": "Cd4Te3Se", "space_group": "Pmm2", "property": "vacancy", "of": {"defect": "Cd vacancy", "site": ["Cd", "1a", 0, 0, 0], "charge": 0}, "method": {"name": "r²SCAN+rVV10 supercell, relaxed in a fixed cell", "program": "dft", "known_error": "In 25 pure metals the vacancy's energy was 0.3 eV from the measured one on average and up to 1.1 eV off, and five vacancies other than O's in compounds with a gap were 0.2 to 1.1 eV too low; no alloy or metallic compound was checked, and of magnetic compounds only two oxides, whose O vacancies were 0.3 and 0.9 eV too high."}, "notes": ["It is in a supercell of 64 atoms that repeats every 12.8 Å.", "In the compound the chemical potential of Cd is at most its element's, and wherever it is lower, the vacancy costs less by as much.", "This functional tends to spread holes that may really be localised, with a distortion and a deep level, and no starting structure was made to localise a single one.", "Only the neutral defect was calculated, though in a crystal with a gap a charged one may cost less.", "An element's sites are numbered in the order in which the structure lists them.", "The values leave out spin–orbit coupling.", "The remaining notes are on the crystal's structure and ground state.", "Without spin–orbit coupling, a narrow gap in r²SCAN+rVV10 of a compound of Sb, Te, Hg or Tl can be too wide as well as too narrow.", "With spin–orbit coupling a gap in r²SCAN+rVV10 is usually too narrow, so it needn't be nearer the real one than the gap without."], "caution": "Some of these results are doubtful; see the notes after them.", "values": {"formation_energy_with_its_atom_put_in_its_element_eV": 2.77, "the_same_with_no_atom_moved_eV": 3.27, "element_as": "hcp Cd (space group P6_3/mmc)", "change_of_net_moment_muB": 0.0}, "structure": {"cell": {"a": 4.538, "b": 9.084, "c": 6.394}, "sites": [["Cd", "1a", 0, 0, 0], ["Cd", "1b", 0, 0.5, 0.0353], ["Cd", "2h", 0.5, 0.2618, 0.5], ["Te", "1c", 0.5, 0, 0.2603], ["Te", "2g", 0, 0.2581, 0.7595], ["Se", "1d", 0.5, 0.5, 0.2581]], "relaxed_in": "r²SCAN+rVV10", "starting_structure": "a calculated one from the Materials Project"}, "ground_state": {"method": "r²SCAN+rVV10", "program": "dft", "energy_above_hull_meV_per_atom": 8, "magnetic_order": "none"}, "notes_on_the_results": {"notes": ["Of the sites that DFT relaxed, the cheapest is Cd1.", "Relaxing moves the nearest atoms: 4 Te by 0.34 Å inwards on average.", "The crystal's gap in r²SCAN+rVV10 is 0.98 eV, and the vacancy leaves 2.0 holes in the valence band or near it. Electrons or holes crowd the band of so small a cell, and an estimate of that, 0.10 eV, has been taken off the energy. Even so, the vacancy's energy can lie 0.5 eV from a lone one's.", "A learned potential (PET-OMat) gave DFT its first guesses, and found no other low minimum by pushing the atoms around this vacancy. From the undistorted crystal, DFT reached the same energy. Ten further starting structures for DFT had a new bond between two of the vacancy's anions. Those gave no clearly lower form. Also relaxed: Cd2 from a starting structure with bonded anions, 0.05 eV higher, but 0.05 eV lower without our estimates for crowded bands (its largest move is Te's 0.80 Å and its shortest new contact is Te–Te at 2.81 Å); Cd3 from its first guess, 0.07 eV higher (its largest move is Te's 0.35 Å); Cd2 from its first guess, 0.10 eV higher (its largest move is Te's 0.34 Å); Cd1 from a starting structure with bonded anions, 0.14 eV higher; Cd1 from a starting structure with bonded anions, 0.16 eV higher; Cd3 from a starting structure with bonded anions, 0.23 eV higher; Cd3 from a starting structure with bonded anions, 0.25 eV higher; Cd1 from a starting structure with bonded anions, 0.42 eV higher; Cd3 from a starting structure with bonded anions, 0.49 eV higher; Cd3 from a starting structure with bonded anions, 0.55 eV higher; Cd2 from a starting structure with bonded anions, 0.64 eV higher; Cd2 from a starting structure with bonded anions, 0.89 eV higher. A hybrid might put the form with bonded anions lowest, since a functional without exact exchange favours holes that are spread out. HSE with 34.5% exact exchange and spin–orbit coupling puts the Te–Te pair of CdTe's Cd vacancy 0.52 eV under the tetrahedral form (Kavanagh et al., arXiv:2103.00984)."]}, "run_times": {"this_property": ["The learned potential PET-OMat, relaxations of a supercell with a vacancy (63 atoms, 3 defect positions): 42 s on 16 vCPUs (AMD EPYC).", "r²SCAN+rVV10 relaxation in a fixed cell, 17 runs (9 k-points): from 62 s (64 atoms, 4 steps) to 2.9 min (63 atoms, 8 steps) on 16 vCPUs (AMD EPYC), summing to 30 min.", "r²SCAN+rVV10 single point, 41 runs (63 atoms): from 44 s (9 k-points) to 3.1 min (9 k-points, spin-polarised) on 16 vCPUs (AMD EPYC), summing to 75 min.", "r²SCAN+rVV10 single point (8 atoms, 72 k-points): 10 s on 4 vCPUs (Intel Xeon 6975P-C).", "Together these used 28 vCPU-hours.", "Its runs, timed or not, include those on the perfect crystal, but not any shared ones behind its element's energy."]}}